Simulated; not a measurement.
{"formula": "FeCo5Zn2B2", "space_group": "P4/mbm", "property": "electric field gradients and quadrupole couplings", "method": {"name": "r²SCAN", "program": "dft", "known_error": "In our tests on 74 crystals, none a known magnet or with a U, 83 quadrupole couplings lay typically 10% from the measured ones, but small ones can be far off, and in four salts with nearly degenerate d orbitals Fe's Mössbauer splittings were mostly 1.6 to 3 times too large."}, "notes": ["The gradients are for atoms at rest. Vzz is the tensor's principal value of largest size. A coupling is the size of eQVzz/h, for the isotope's tabulated quadrupole moment Q (Stone, IAEA, INDC(NDS)-0833, 2021). A site's number counts its element's sites in the structure's order.", "At Fe, Co1, Co2 and Zn, a coarser mesh of k-points may change the gradient by up to a quarter, or by 0.04 × 10²¹ V/m² where it is small.", "The remaining notes are on the crystal's structure and ground state.", "r²SCAN puts the magnetic metals Cr, Fe and Co too low in energy beside many of their compounds, so one that has been made can seem unstable, most of all where that element is among its competing phases.", "r²SCAN can give a metal moments that are too large, or that the real one lacks, and can choose the wrong order."], "caution": "Some of these results are doubtful; see the notes after them.", "values": {"sites": {"Fe": {"Vzz_1e21_V_per_m2": -2.52, "asymmetry": 0.92}, "Co1": {"Vzz_1e21_V_per_m2": -2.18, "asymmetry": 0.62, "isotope": "59Co", "quadrupole_coupling_size_MHz": 22.1, "highest_NQR_line_MHz": 4.55}, "Co2": {"Vzz_1e21_V_per_m2": 2.62, "asymmetry": 0.68, "isotope": "59Co", "quadrupole_coupling_size_MHz": 26.6, "highest_NQR_line_MHz": 5.42}, "Zn": {"Vzz_1e21_V_per_m2": -0.88, "asymmetry": 0.59, "isotope": "67Zn", "quadrupole_coupling_size_MHz": 2.58, "highest_NQR_line_MHz": 0.732}, "B": {"Vzz_1e21_V_per_m2": -0.5, "asymmetry": 0.52, "Vzz_axis": "along c", "isotope": "11B", "quadrupole_coupling_size_MHz": 0.492, "highest_NQR_line_MHz": 0.257}}}, "structure": {"cell": {"a": 8.595, "c": 2.76}, "sites": [["Fe", "2a", 0, 0, 0], ["Co", "2c", 0, 0.5, 0.5], ["Co", "8j", 0.0692, 0.216, 0.5], ["Zn", "4g", 0.1771, 0.6771, 0], ["B", "4g", 0.3773, 0.8773, 0]], "relaxed_in": "r²SCAN", "starting_structure": "a calculated one from the Alexandria database"}, "ground_state": {"method": "r²SCAN", "program": "dft", "energy_above_hull_meV_per_atom": 141, "magnetic_order": "antiferromagnetic"}, "notes_on_the_results": {"notes": ["By Löwdin's projections, B's p orbital along the axis of Vzz holds 0.97 electrons, and the two across it 1.00 each on average. These counts move charge from anions to cations, so they compare only between sites with like neighbours, and to about 0.03 electron. In our tests an imbalance of under 0.2 electron followed the gradient poorly.", "The gradients are those of the magnetic state, whose order, uneven filling of the orbitals or slight distortion can give a site a gradient or an asymmetry that the structure's symmetry forbids. Where it makes a site's atoms differ, the largest is given. Vzz runs from +1.36 to +2.62 at Co2. An NQR line leaves out the hyperfine field of that order, which would split it.", "Where the asymmetry is near 1, Vzz's sign and axis say little.", "The remaining notes are on the crystal's structure and ground state.", "In its magnetic order, a distortion strains the crystal by up to 0.8% and shifts atoms by up to 0.10 Å, which is averaged out in the structure that is given."]}, "run_times": {"this_property": ["r²SCAN single point with electric field gradients, 2 runs (20 atoms, spin-polarised): 1.8 min (450 k-points) and 4.6 min (936 k-points) on 16 vCPUs (Intel Xeon).", "r²SCAN single point (20 atoms, 450 k-points, spin-polarised): 2.7 min on 16 vCPUs (Intel Xeon).", "Together these used 2.4 vCPU-hours."]}}